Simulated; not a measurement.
{"formula": "Mg3Pd4Ag", "space_group": "R-3m", "property": "Bader charges", "method": {"name": "r²SCAN, with Bader's analysis of the density", "program": "our DFT code", "known_error": "In our tests on over 100 crystals, our DFT code's and VASP's mean charges of an element differed by 0.01 e in the median, and by about 0.3 e at most, in perchlorates, where our DFT code's match a calculation with all the electrons."}, "notes": ["Sites are numbered by element in the order of the structure's list, and are given only where an element's atoms differ by 0.05 e or more.", "A Bader charge is not an oxidation state: in a salt it's usually smaller, and in an alloy it also counts how the atoms share the space.", "Our own script averages the atoms' charges, and gives any maximum of the density on a bond between two like atoms of a non-metal or metalloid to those atoms.", "Electrons between the atoms, as in an electride, count as an atom's unless the density has a maximum there."], "structure": {"cell": {"a": 4.46, "c": 21.892}, "sites": [["Mg", "3a", 0, 0, 0], ["Mg", "6c", 0, 0, 0.2471], ["Pd", "6c", 0, 0, 0.1215], ["Pd", "6c", 0, 0, 0.3726], ["Ag", "3b", 0, 0, 0.5]], "relaxed_in": "r²SCAN", "starting_structure": "a calculated one from the Alexandria database"}, "values": {"mean_charges_e": {"Mg": 1.59, "Pd": -1.15, "Ag": -0.17}, "charges_of_unlike_sites_e": {"Pd1": -1.02, "Pd2": -1.27}, "mean_basin_volumes_Å3": {"Mg": 5.5, "Pd": 23.0, "Ag": 17.2}}, "ground_state": {"method": "r²SCAN", "program": "our DFT code", "energy_above_hull_meV_per_atom": 5, "magnetic_order": "none"}, "run_times": {"this_property": ["Our DFT code, r²SCAN single point with Bader charges (8 atoms, 864 k-points): 18 s on 4 vCPUs (AMD EPYC)."]}}